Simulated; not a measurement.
{"formula": "BiMgTeO6", "space_group": "P-31c", "property": "relaxed structure and formation energy", "method": {"name": "r²SCAN", "program": "dft", "known_error": "On oxides and halides in our tests, it missed measured formation enthalpies by 0.07 eV per atom and volumes by 1% on average. Its competing phases and elements may have used any of our builds. Put on one zero, their energies agreed within 0.13 meV per atom in nine of ten, but about one magnetic run in fifty ended in another state."}, "notes": ["A learned potential took the relaxation's first steps, and DFT finished it. No distortion of lower symmetry was looked for, except any that an order of spins or orbitals brings, so the crystal may be unstable against one.", "The values with spin–orbit coupling rest on a further run, with no atom moved. All the others leave it out. In our tests on four compounds of Pb, formation energies lay 0.12 eV per atom below measured enthalpies on average without the coupling, and 0.03 below with it.", "The hull is built from a list of measured and predicted phases of these elements, in the same method. Most of those were relaxed by a learned potential and then loosely by DFT, which in a few left the potential's cell as it was.", "Without spin–orbit coupling, which lowers free atoms of Tl, Pb, Bi and Po, the cohesive energy is too high.", "The states at the Fermi level are averaged over about 0.1 eV.", "Our list of phases has no other structure of this formula, so none was compared.", "By the formula's charges, its Bi or Te has a partly filled s shell, so in the real crystal those ions may split into two valences and open a gap. In our tests BaBiO₃, SrBiO₃ and BiO₂ were metals with one Bi site, but had gaps in lower forms with two."], "values": {"formation_energy_eV_per_atom": -1.521, "energy_above_hull_meV_per_atom": 57, "cohesive_energy_eV_per_atom": 4.11, "band_gap_eV": 0.0, "states_at_fermi_level_per_eV_per_atom": 0.25, "unenhanced_sommerfeld_coefficient_mJ_per_K2_per_mol_of_atoms": 0.59, "density_g_per_cm3": 6.83, "volume_Å3_per_atom": 12.34, "magnetic_order": "none", "formation_energy_with_spin_orbit_eV_per_atom": -1.454, "band_gap_with_spin_orbit_eV": 0.0, "states_at_fermi_level_with_spin_orbit_per_eV_per_atom": 0.25, "dimensions_of_bonding": 3, "is_polar": false, "nearest_neighbours_Å": {"Te–O": 1.93, "Mg–O": 2.06, "Bi–O": 2.27}, "neighbours": {"Bi": "6 O at 2.27 Å [BiO₆ octahedron]", "Mg": "6 O at 2.06 Å [MgO₆ octahedron, angles 78 to 96°]", "Te": "6 O at 1.93 Å [TeO₆ octahedron, angles 85 to 93°]", "O": "1 Te at 1.93 Å, 1 Mg at 2.06 Å and 1 Bi at 2.27 Å"}, "shortest_distances_of_other_pairs_Å": {"Bi–Mg": 3.82}, "lowest_mixture_of_other_formulas": [{"formula": "Bi2TeO6", "space_group": "P2_1/c", "share_of_atoms": 0.5, "formation_energy_eV_per_atom": -1.263, "structure_is_from": "our own calculations"}, {"formula": "Mg3TeO6", "space_group": "R-3", "share_of_atoms": 0.278, "formation_energy_eV_per_atom": -2.336, "structure_is_from": "the Materials Project"}, {"formula": "MgTeO4", "space_group": "P2/c", "share_of_atoms": 0.167, "formation_energy_eV_per_atom": -1.775, "structure_is_from": "the Materials Project"}, {"formula": "O2", "space_group": "C2/m", "share_of_atoms": 0.056, "formation_energy_eV_per_atom": -0.028, "structure_is_from": "the Materials Project"}], "energy_above_that_mixture_meV_per_atom": 57}, "structure": {"cell": {"a": 5.231, "c": 9.376}, "sites": [["Bi", "2b", 0, 0, 0], ["Mg", "2c", "1/3", "2/3", 0.25], ["Te", "2d", "2/3", "1/3", 0.25], ["O", "12i", 0.0186, 0.3667, 0.6368]], "relaxed_in": "r²SCAN", "before_relaxation": {"source": "a calculated one from the Alexandria database", "space_group": "P-31c", "cell": {"a": 5.308, "c": 9.487}, "sites": [["Bi", "2b", 0, 0, 0], ["Mg", "2c", "1/3", "2/3", 0.25], ["Te", "2d", "2/3", "1/3", 0.25], ["O", "12i", 0.0178, 0.3678, 0.6367]]}}, "notes_on_the_results": {"notes": ["Through its 6 O, Bi shares corners with 6 Mg and 6 Te. Through its 6 O, Mg shares edges with 3 Te, and corners with 6 Bi. Through its 6 O, Te shares edges with 3 Mg, and corners with 6 Bi.", "The formation energy is relative to rhombohedral Bi, hcp Mg, trigonal Te and O₂ molecules.", "No moments survive from a start with parallel spins.", "It has no gap, as the valence and conduction bands overlap, by at least 0.29 eV.", "With spin–orbit coupling it has no gap, as the valence and conduction bands overlap by at least 0.30 eV. Without it there is none, as they overlap by at least 0.29 eV. The two overlaps come from different k-points, so a change in them needn't all be the coupling's."]}, "run_times": {"relaxation_and_ground_state": ["The learned potential PET-MAD, first guess at the structure, which DFT may not use (18 atoms): 9 s on 4 vCPUs (Intel Xeon).", "r²SCAN single point, 3 runs (18 atoms): from 9 s (108 k-points, light settings) to 17 s (108 k-points, spin-polarised, light settings) on 4 vCPUs (AMD EPYC), summing to 40 s.", "r²SCAN single point (18 atoms, 600 k-points): 13 s on 16 vCPUs (AMD EPYC).", "r²SCAN relaxation, 2 runs (18 atoms): 8 s (196 k-points, 4 steps) and 9 s (108 k-points, 5 steps) on 16 vCPUs (AMD EPYC).", "r²SCAN single point with band energies, 4 runs (18 atoms, 320 k-points): from 7 s (bands at 87 k-points) to 23 s (bands at 441 k-points) on 16 vCPUs (AMD EPYC), summing to 58 s.", "r²SCAN single point with density of states (18 atoms, 108 k-points, 864-point k-mesh for the density of states): 10 s on 16 vCPUs (AMD EPYC).", "r²SCAN+SOC single point with density of states (18 atoms, 108 k-points, 864-point k-mesh for the density of states): 1.8 min on 16 vCPUs (AMD EPYC).", "r²SCAN+SOC single point with band energies (18 atoms, 108 k-points, bands at 10 k-points): 13 s on 16 vCPUs (AMD EPYC).", "Together these used 61 vCPU-minutes."]}}